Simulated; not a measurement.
{"formula": "Ti2N", "space_group": "I4_1/amd", "property": "surface energy and work function", "of": {"face": "(1 1 0)", "termination": "half a plane of Ti2N, with Ti2N at 1.46 Å beneath it as cut"}, "method": {"name": "r²SCAN on a slab", "program": "dft", "known_error": "In our r²SCAN tests, work functions were 0.2 eV too low on average and up to 0.7 (37 faces of 16 crystals), and five elements' mean surface energies within 21% of measurement; compounds' are untested."}, "notes": ["The surface stress is rough: in our test on one face of a metal, it went from 0.8 to 1.9 N/m with the mesh and the thickness.", "The cut leaves half of one plane on each side, and a face that ends in a whole plane can have very different values.", "The cut breaks 54.2 Ti–Ti (2.79 to 3.28 Å) and 15.5 Ti–N (2.07 Å) bonds per nm², for the two new faces together.", "The slab is bare and stoichiometric. A learned potential (PET-OMat) chose its cut and starting positions, from which r²SCAN relaxed it. A reconstruction may have been missed, and no other thickness was tried.", "The remaining notes are on the crystal's structure and ground state.", "A real form can lie above another if it is made at high pressure or temperature. DFT can also misrank two forms, as r²SCAN puts rutile above anatase, and hcp Co above bcc."], "caution": "The crystal's structure or ground state is in some doubt; see the notes after the results.", "values": {"surface_energy_J_per_m2": 2.79, "work_function_eV": 3.23, "tensile_surface_stress_averaged_over_directions_N_per_m": 1.4, "outer_atoms_move_out_from_slab_middle_A": {"N": -0.12, "Ti": -0.32}}, "structure": {"origin_choice": 2, "cell": {"a": 4.128, "c": 8.856}, "sites": [["Ti", "8e", 0, 0.25, 0.1061], ["N", "4a", 0, 0.75, 0.125]], "relaxed_in": "r²SCAN", "starting_structure": "a measured one from the Crystallography Open Database", "slab": {"atoms": 60, "thickness_A": 14.6, "surface_cell": {"a": 5.84, "b": 8.86, "gamma": 90.0}}}, "ground_state": {"method": "r²SCAN", "program": "dft", "energy_above_hull_meV_per_atom": 16, "magnetic_order": "none"}, "notes_on_the_results": {"notes": ["Another cut of this face gives 2.95 J/m².", "The remaining notes are on the crystal's structure and ground state.", "The crystal lies 16 meV per atom above another structure of this formula, a measured one (COD 1100031) in space group P4_2/mnm."]}, "run_times": {"this_property": ["The learned potential PET-OMat, first guess at the structure, which DFT may not use (6 atoms): 7 s on 4 vCPUs (AMD EPYC).", "The learned potential PET-OMat, screening and relaxations of candidate slabs, 4 runs (at most 112 atoms): from 24 s (1 face) to 2.2 min (12 faces) on 16 vCPUs, summing to 3.8 min.", "r²SCAN relaxation in a fixed cell, 4 runs (cell with vacuum): from 22 s (24 atoms, 81 k-points, 5 steps) to 72 s (60 atoms, 35 k-points, 5 steps) on 16 vCPUs (AMD EPYC), summing to 2.6 min.", "r²SCAN single point, 5 runs: from 20 s (24 atoms, 196 k-points, cell with vacuum) to 74 s (60 atoms, 70 k-points, cell with vacuum) on 16 vCPUs (AMD EPYC), summing to 3.5 min.", "r²SCAN single point, 3 runs (6 atoms): from 25 s (2,940 k-points) to 31 s (3,528 k-points) on 4 vCPUs (AMD EPYC), summing to 82 s.", "Together these used 2.7 vCPU-hours.", "These runs were for 4 cuts of its faces together."]}}